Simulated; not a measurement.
{"formula": "Mg3ZnO4", "space_group": "Pm-3m", "property": "point defect", "of": {"defect": "interstitial Zn"}, "method": {"name": "r²SCAN supercell at one k-point, searched from several starting structures in PBEsol, relaxed in VASP, given its energies by single points in our DFT code, corrected for its size, and set against HSE06's band edges", "program": "VASP 6.6.1 for the supercells' structures, with our DFT code for their energies, our DFT code for the band edges and the permittivity, and pydefect 0.10.1 for the correction", "known_error": "This sort of defect wasn't checked systematically, but donors' levels deeper than 0.1 eV were 0.4 eV from measured ones on average, and anion vacancies' 0.6 eV; formation energies were 0.5 eV off for Schottky and Frenkel pairs, nearly all in halides, and a like calculation of neutral oxygen vacancies was 0.8 eV off. All those tests but the oxygen vacancies' had VASP's energies for the supercells, and not our DFT code's. The cells weren't relaxed again in our DFT code, which would usually change the energies only slightly. A capture's relaxation and emission peak are more sensitive to that."}, "notes": ["Charges from +2 to 0 were calculated, in a supercell of 96 atoms whose images lie 10.3 Å apart. There, at one mean-value k-point, away from Γ, VASP relaxed five defect structures with PBEsol, and then, with r²SCAN, the best at each charge that the defect held. A relaxation stops, often at its first step in the second functional, once it is predicted to gain under 4 meV more in the first or 8 meV in the second, and that gain is counted. One that runs out of steps may have up to 50 meV left. The size correction (after Kumagai and Oba) uses a static permittivity of 12.3.", "O₂ is taken as no richer than at 1000 K and 1 bar, and all else is at 0 K.", "The remaining notes are on the crystal's structure and ground state.", "The gap in r²SCAN is typically 20 to 30% too narrow, by our tests."], "caution": "Some of these results are doubtful; see the notes after them.", "structure": {"cell": {"a": 4.223}, "sites": [["Mg", "3c", 0, 0.5, 0.5], ["Zn", "1a", 0, 0, 0], ["O", "1b", 0.5, 0.5, 0.5], ["O", "3d", 0.5, 0, 0]], "relaxed_in": "r²SCAN", "starting_structure": "a calculated one from the Materials Project"}, "values": {"host_band_gap_eV": 4.2, "stable_charges": [2, 1, 0], "further_charges_may_be_stable": true, "transition_levels": [{"charges": "+2/+1", "above_valence_band_eV": 3.31, "below_conduction_band_eV": 0.89}, {"charges": "+1/0", "above_valence_band_eV": 3.72, "below_conduction_band_eV": 0.48}], "formation_energy_with_fermi_level_at_valence_band_top_eV": {"+2": 1.47, "+1": 4.77, "0": 8.49}, "formation_energy_with_fermi_level_in_mid_gap_eV": 5.67, "growth_for_these_energies": {"favours_the_defect": "most", "chemical_potentials_from_elements_at_0_K_eV": {"Zn": 0.0}, "in_equilibrium_with": ["the phases into which the crystal would decompose, in its place", "elemental Zn"]}, "opposite_growth": {"chemical_potentials_from_elements_at_0_K_eV": {"Zn": -2.17}, "in_equilibrium_with": ["the phases into which the crystal would decompose, in its place", "O₂ gas at 1000 K and 1 bar", "solid ZnO from the Materials Project"], "adds_to_formation_energy_eV": 2.17}, "unpaired_electrons": {"+2": 0, "+1": 1, "0": 0}, "capture_of_a_carrier": {"charge_before": 1, "captures": "hole", "zero_phonon_line_eV": 3.31, "relaxation_energy_eV": 1.05, "mean_phonon_energy_meV": 69, "huang_rhys_factor": null, "classical_barrier_to_nonradiative_capture_eV": null, "emission_peak_if_radiative_eV": 2.26, "emission_width_at_300_K_eV": 0.68}}, "ground_state": {"method": "r²SCAN", "program": "our DFT code", "energy_above_hull_meV_per_atom": 22, "magnetic_order": "none"}, "notes_on_the_results": {"notes": ["Aligned by the mean electrostatic potential, HSE06's valence-band top lies 0.97 eV below r²SCAN's, and its conduction-band bottom 0.21 eV above r²SCAN's, whose gap is 3.02 eV with the supercell's settings. Unless it is said below, a deep level stays put while those edges move, so its depth changes by that edge's shift.", "The formation energies and levels are from single points in our DFT code with r²SCAN, at the same k-point, on the structures that VASP relaxed: the perfect cell's and the defect's at charges of +2, +1 and 0. The elements' energies are our DFT code's too, as the chemical potentials are. The structures, the spins, the orbitals that decide which states count and the relaxation that follows a capture are VASP's. So are r²SCAN's own gap and band edges above.", "At a charge of +2, it has 4 O at 1.86 to 2.08 Å and 1 Zn at 2.21 Å, and one Zn atom has moved 0.8 Å away from it. At a charge of +1, with one unpaired electron and 44% of the atoms' spin on two Zn, it has 3 O at 1.90 Å and 1 Zn at 2.12 Å, and one Zn atom has moved 1.0 Å away from it. At a charge of 0, it has 3 O at 1.95 Å and 1 Zn at 2.03 Å, and one Zn atom has moved 1.0 Å away from it.", "These energies put the crystal 22 meV per atom above its competing phases of other formulas, which is within the functional's error, so it is taken as level with them, which narrows the chemical potentials' range or fixes them.", "At a charge of +1 the defect can capture a hole from the valence-band top, which frees 3.31 eV. The atoms then move, by 4.2 amu^½ Å in mass-weighted distance, and give 1.05 eV to phonons, so the emission peaks at 2.26 eV. Of that relaxation, 0.33 eV is the correction for the cell's size, mostly for the ions' polarisation beyond it. The motion and its forces are only those within the cell. By the forces that set off that motion, the phonons' mean energy is 69 meV. That makes the band 0.63 eV wide at half its height in the cold, and 0.68 eV at 300 K. The classical barrier to capture and the Huang–Rhys factor are too sensitive to the small forces that were left on the initial structure to be given. Any error in HSE06's gap passes into these energies. Stiff modes rule the phonons' mean energy, and far softer ones the atoms' motion, so a Huang–Rhys factor made from that energy couldn't be trusted. In our tests in GaN, this method's emission peaks were 0.15 to 0.9 eV too low.", "No run was made at a negative charge, since the search stops where PBEsol shows no level of the defect's own for more electrons, so such a state isn't ruled out.", "Each charge's spin was chosen at a k-point that splits degenerate levels, and in PBEsol unless another came close there, so a higher one may be the true one. Only its likeliest places were calculated, so a lower one may have been missed. Only the nearest neighbours are listed, so longer bonds may be left out. HSE06 often makes so wide a gap too narrow, by a few tenths of an eV or, in the widest, by over 2 eV, so levels may lie further from one edge or both than is given, and one just inside the true gap may be missed. The edges' error also passes into the formation energies of charged states, and of those with a shallow or localised carrier."]}, "run_times": {"this_property": ["Our DFT code, r²SCAN single point, 5 runs: from 4 s (8 atoms, 128 k-points) to 51 s (97 atoms, 1 k-point, spin-polarised, charged cell) on 4 vCPUs, summing to 2.1 min.", "Our DFT code, HSE06 single point with band energies (8 atoms, 5×5×5 k-mesh, bands at 1 k-point): 11 s on 16 vCPUs (AMD EPYC).", "Our DFT code, r²SCAN single point with band energies (8 atoms, 256 k-points, bands at 4 k-points): 3 s on 4 vCPUs (Intel Xeon 6975P-C).", "Our DFT code, r²SCAN DFPT Γ-point phonons, permittivity and Born charges with their ground state (8 atoms, 128 k-points, further k-points of its own for the field's response): 25 s on 4 vCPUs (Intel Xeon 6975P-C).", "pydefect, finite-size charge corrections, 8 runs: 2 to 3 s each on 4 vCPUs, summing to 20 s.", "Its runs, timed or not, include those on the perfect crystal, and any on an element, but not those behind its hull of competing phases."]}}